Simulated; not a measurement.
{"formula": "Ca2Rh2Zn3", "space_group": "C2/m", "property": "plasma frequency and Fermi velocity", "method": {"name": "r²SCAN", "program": "The DFT code and BoltzTraP2 26.3.1", "known_error": "In our tests on 28 metals, its plasma frequencies missed the measured ones by 13% in the median and were mostly too high, most of all in the magnets Fe and FeSn, at 1.7 and 2.6 times the measured."}, "notes": ["BoltzTraP2 interpolated the bands from 1102 irreducible k-points. The sums over the Fermi surface are at 300 K, without spin–orbit coupling. The plasma frequency is Drude's, unscreened. All electrons are taken to have one mean free path λ, which isn't calculated. Correlations that make electrons heavier are left out."], "structure": {"cell": {"a": 10.297, "b": 4.117, "c": 7.057, "beta": 116.43}, "sites": [["Ca", "4i", 0.3619, 0, 0.2265], ["Rh", "4i", 0.3654, 0, 0.8005], ["Zn", "2a", 0, 0, 0], ["Zn", "4i", 0.1539, 0, 0.4302]], "relaxed_in": "r²SCAN", "starting_structure": "a calculated one from the Open Quantum Materials Database"}, "values": {"plasma_frequency_eV": 4.36, "rms_fermi_velocity_1e5_m_per_s": 5.79, "resistivity_times_mean_free_path_1e-16_ohm_m2": 15.5, "lowest_plasma_frequency_eV": 3.48, "highest_plasma_frequency_eV": 5.06, "resistivity_times_mean_free_path_along_best_axis_1e-16_ohm_m2": 12.6, "resistivity_times_mean_free_path_along_worst_axis_1e-16_ohm_m2": 22.1}, "ground_state": {"method": "r²SCAN", "program": "dft", "energy_above_hull_meV_per_atom": 16, "magnetic_order": "none"}, "notes_on_the_results": {"notes": ["The plasma frequency is 5.06 eV along b, 4.39 at 22° from the normal to the ab plane and 3.48 at 4° from [10−1], with a root mean square of 4.36. On their own k-mesh, these sums have 0.42 states per eV and atom at the Fermi level.", "The resistivity times λ is 12.6 × 10⁻¹⁶ Ω m² along b, 14.7 at 19° from [101] and 22.1 at 5° from [10−1], with a harmonic mean of 15.5."]}, "run_times": {"this_property": ["r²SCAN single point with band energies, 5 runs (7 atoms, 360 k-points): from 11 s (bands at 144 k-points) to 24 s (bands at 1,102 k-points) on 16 vCPUs (AMD EPYC), summing to 76 s.", "BoltzTraP2, band interpolation and Boltzmann transport, 3 runs (7 atoms, 4 bands): from 4 s (144 irreducible k-points) to 9 s (1,102 irreducible k-points) on 4 vCPUs (AMD EPYC), summing to 18 s.", "Together these used 21 vCPU-minutes."]}}